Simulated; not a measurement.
{"formula": "K2B4O5(OH)4·H2O", "space_group": "P-1", "property": "spin–orbit splittings at the band edges", "method": {"name": "r²SCAN with spin–orbit coupling", "program": "dft", "known_error": "In our tests on 11 semiconductors with no atom heavier than tellurium, r²SCAN's split-off energies were typically 5% under the measured ones (in Carrier and Wei, arXiv:cond-mat/0403409), while its gaps are usually too narrow, and its spin splittings have had only one test against measurement (Sakano et al., arXiv:1205.3005)."}, "notes": ["The bands, and so the gap, were made self-consistent with spin–orbit coupling, with no atom moved.", "The crystal has an inversion, which with time reversal keeps every level twofold, so no band's spins are split.", "Coordinates of k are in the reciprocal axes of the conventional cell.", "The remaining notes are on the crystal's structure and ground state.", "The gap in r²SCAN is typically 20 to 30% too narrow, by our tests."], "structure": {"cell": {"a": 7.136, "b": 7.817, "c": 8.952, "alpha": 68.41, "beta": 87.21, "gamma": 74.48}, "sites": [["K", "2i", 0.0923, 0.1206, 0.2012], ["K", "2i", 0.2058, 0.5947, 0.1979], ["H", "2i", 0.0989, 0.7661, 0.505], ["H", "2i", 0.3502, 0.6601, 0.8337], ["H", "2i", 0.3676, 0.9196, 0.0624], ["H", "2i", 0.3662, 0.6426, 0.5208], ["H", "2i", 0.4415, 0.2219, 0.3579], ["H", "2i", 0.4933, 0.1082, 0.2395], ["B", "2i", 0.1528, 0.2332, 0.5693], ["B", "2i", 0.2616, 0.1152, 0.8528], ["B", "2i", 0.2917, 0.4335, 0.8254], ["B", "2i", 0.4625, 0.2655, 0.6496], ["O", "2i", 0.0202, 0.2624, 0.4482], ["O", "2i", 0.1171, 0.1437, 0.7257], ["O", "2i", 0.2047, 0.2902, 0.8969], ["O", "2i", 0.2561, 0.9469, 0.9896], ["O", "2i", 0.2586, 0.582, 0.8804], ["O", "2i", 0.3137, 0.2974, 0.5229], ["O", "2i", 0.3475, 0.7518, 0.4183], ["O", "2i", 0.4123, 0.4344, 0.7007], ["O", "2i", 0.4577, 0.0978, 0.7891], ["O", "2i", 0.4556, 0.2373, 0.2453]], "relaxed_in": "r²SCAN", "starting_structure": "a measured one from the Crystallography Open Database"}, "values": {"r²SCAN_gap_without_the_coupling_eV": 5.92, "r²SCAN_gap_with_the_coupling_eV": 5.92, "valence_top_at": "zone-boundary point k = (0.5, 0, 0)", "conduction_bottom_at": "Γ", "valence_spin_splitting_meV": 0, "valence_spin_splitting_coefficient_α_eV_Å": 0, "conduction_spin_splitting_meV": 0, "conduction_spin_splitting_coefficient_α_eV_Å": 0}, "ground_state": {"method": "r²SCAN", "program": "dft", "energy_above_hull_meV_per_atom": 0, "magnetic_order": "none"}, "notes_on_the_results": {"notes": ["Without the coupling, neither edge is a threefold level that lies clear of the other bands, so no split-off energy is given."]}, "run_times": {"this_property": ["r²SCAN+SOC single point with band energies (44 atoms, 24 k-points, with a search for the band edges over many further k-points): 32 s on 16 vCPUs (AMD EPYC)."]}}